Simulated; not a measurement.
{"formula": "CsKSnF4", "space_group": "I4mm", "property": "Bader charges", "method": {"name": "r²SCAN+rVV10, with Bader's analysis of the density", "program": "our DFT code", "known_error": "In our tests on over 100 crystals, our DFT code's and VASP's mean charges of an element differed by 0.01 e in the median, and by about 0.3 e at most, in perchlorates, where our DFT code's match a calculation with all the electrons."}, "notes": ["Sites are numbered by element in the order of the structure's list, and are given only where an element's atoms differ by 0.05 e or more.", "A Bader charge is not an oxidation state: in a salt it's usually smaller, and in an alloy it also counts how the atoms share the space.", "Our own script averages the atoms' charges, and gives any maximum of the density on a bond between two like atoms of a non-metal or metalloid to those atoms.", "The values leave out spin–orbit coupling.", "The remaining notes are on the crystal's structure and ground state.", "The gap of a halide in r²SCAN+rVV10 is typically 25 to 35% too narrow, by our tests."], "values": {"mean_charges_e": {"Cs": 0.89, "K": 0.89, "Sn": 1.57, "F": -0.84}, "charges_of_unlike_sites_e": {"F1": -0.89, "F2": -0.81, "F3": -0.83}, "mean_basin_volumes_Å3": {"Cs": 40.0, "K": 19.5, "Sn": 25.8, "F": 16.6}}, "structure": {"cell": {"a": 4.27, "c": 16.836}, "sites": [["Cs", "2a", 0, 0, 0], ["K", "2a", 0, 0, 0.3262], ["Sn", "2a", 0, 0, 0.6937], ["F", "2a", 0, 0, 0.4733], ["F", "2a", 0, 0, 0.8182], ["F", "4b", 0, 0.5, 0.2282]], "relaxed_in": "r²SCAN+rVV10", "starting_structure": "a calculated one from the Alexandria database"}, "ground_state": {"method": "r²SCAN+rVV10", "program": "our DFT code", "energy_above_hull_meV_per_atom": 75, "magnetic_order": "none"}, "run_times": {"this_property": ["Our DFT code, r²SCAN+rVV10 single point with Bader charges (7 atoms, 243 k-points): 21 s on 4 vCPUs (Intel Xeon)."]}}